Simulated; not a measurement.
{"formula": "In4GaSn2", "space_group": "R-3m", "property": "orbital make-up of the electronic states", "method": {"name": "r²SCAN, with Löwdin's projections of the states", "program": "our DFT code", "known_error": "In our tests on 61 crystals, our DFT code and VASP agreed within 0.05 eV on a centre and 1 point on a share nine times in ten, but another choice of orbitals often changes a share by 10 to 60% of itself, and typically moves a centre by 0.1 eV, or by 0.3 for an early metal's d and 0.7 for a metal's p."}, "notes": ["Our DFT code projects the states on free atoms' orbitals, made orthogonal by Löwdin's method, and our own script averages over energy, so counts and shares are approximate.", "A shell's centre is the mean energy of the middle 80% of its filled states, over all its element's atoms, and its marks are the means around their 10% and 90% points. Its count includes its share of the bonds, so a formally empty shell has one too.", "Energies are from the Fermi level, and states are counted down to −17 eV. A shell may have gaps between its marks, so its centre is a mean and needn't be a level. Weight in a distant band can pull a mark far out, and the centre too.", "Densities of states are of both spins, and are converged to about 5%, except beside narrow peaks and in dips. Those at the Fermi level are averaged over about 0.1 eV, so beside a steep edge they take in its tail.", "The rest of the states lies in shells that aren't named, such as most elements' outer s, or in no orbital, as between the atoms.", "These states are calculated without spin–orbit coupling, which would split In 5p and Sn 5p.", "The remaining notes are on the crystal's structure and ground state.", "r²SCAN puts grey tin, the reference for Sn, about 0.1 eV per atom too far below white tin, the metal (against the real difference in Mehl et al., arXiv:2010.07168). So a metal's formation energy can be about 0.1 eV too high for each Sn atom, as our fit to measured intermetallics also finds, with a wide scatter. That changes its energy above the hull only where elemental Sn is a competing phase."], "caution": "The crystal's structure or ground state is in some doubt; see the notes after the results.", "values": {"filled_shells": {"In 5s": {"electrons_per_atom": 1.2, "centre_eV": -4.96, "lower_mark_eV": -8.9, "upper_mark_eV": -1.3}, "In 5p": {"electrons_per_atom": 1.7, "centre_eV": -3.62, "lower_mark_eV": -8.5, "upper_mark_eV": -0.6}, "Ga 4s": {"electrons_per_atom": 1.3, "centre_eV": -5.64, "lower_mark_eV": -8.8, "upper_mark_eV": -1.7}, "Ga 4p": {"electrons_per_atom": 1.9, "centre_eV": -3.19, "lower_mark_eV": -7.6, "upper_mark_eV": -0.5}, "Sn 5s": {"electrons_per_atom": 1.4, "centre_eV": -6.9, "lower_mark_eV": -9.5, "upper_mark_eV": -2.3}, "Sn 5p": {"electrons_per_atom": 2.5, "centre_eV": -2.85, "lower_mark_eV": -6.6, "upper_mark_eV": -0.6}}, "states_at_the_fermi_level_per_eV_per_atom": 0.45, "mean_states_per_eV_per_atom_in_ranges_from_the_fermi_level": {"−1.5 to 0 eV": 0.47, "−0.3 to 0 eV": 0.46, "0 to 0.3 eV": 0.44, "0 to 1.5 eV": 0.43}, "shares_at_the_fermi_level_percent": {"In 5p": 38, "Sn 5p": 26, "Ga 4p": 14, "In 5s": 13, "Sn 5s": 4, "Ga 4s": 2, "the rest": 2}, "states_at_the_fermi_level_per_eV_per_atom_of_its_element": {"In 5s": 0.11, "In 5p": 0.3, "Ga 4s": 0.065, "Ga 4p": 0.45, "Sn 5s": 0.068, "Sn 5p": 0.41}}, "structure": {"cell": {"a": 4.55, "c": 31.953}, "sites": [["In", "6c", 0, 0, 0.1394], ["In", "6c", 0, 0, 0.374], ["Ga", "3a", 0, 0, 0], ["Sn", "6c", 0, 0, 0.2403]], "relaxed_in": "r²SCAN", "starting_structure": "a calculated one from the Alexandria database"}, "ground_state": {"method": "r²SCAN", "program": "our DFT code", "energy_above_hull_meV_per_atom": 86, "magnetic_order": "none"}, "notes_on_the_results": {"notes": ["Within 1.5 eV of the Fermi level the density of states, per eV and atom and averaged over about 0.1 eV, is highest (0.52) at −0.95 eV. Within 1.5 eV of the Fermi level it is lowest (0.38) at +1.40 eV.", "The remaining notes are on the crystal's structure and ground state.", "The crystal's relaxation moved far from the starting structure."]}, "run_times": {"this_property": ["Our DFT code, r²SCAN single point with density of states (7 atoms, 9×9×9 k-mesh, 17×17×17 k-mesh for the density of states): 31 s on 16 vCPUs (AMD EPYC)."]}}